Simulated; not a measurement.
{"formula": "LaAg2InF8", "space_group": "P2/m", "property": "Bader charges", "method": {"name": "r²SCAN, with Bader's analysis of the density", "program": "our DFT code", "known_error": "In our tests on over 100 crystals, our DFT code's and VASP's mean charges of an element differed by 0.01 e in the median, and by about 0.3 e at most, in perchlorates, where our DFT code's match a calculation with all the electrons."}, "notes": ["A Bader charge is not an oxidation state: in a salt it's usually smaller, and in an alloy it also counts how the atoms share the space.", "Our own script averages the atoms' charges, and gives any maximum of the density on a bond between two like atoms of a non-metal or metalloid to those atoms.", "The remaining notes are on the crystal's structure and ground state.", "r²SCAN puts Cu's and Ag's filled d levels too high, so such a compound's gap is typically 1 to 2 eV too narrow, and can close."], "values": {"mean_charges_e": {"Ag": 0.81, "La": 2.37, "In": 2.22, "F": -0.78}, "mean_basin_volumes_Å3": {"Ag": 19.2, "La": 17.9, "In": 11.2, "F": 13.4}}, "structure": {"cell": {"a": 3.922, "b": 7.697, "c": 5.825, "beta": 91.8}, "sites": [["Ag", "2i", 0, 0.2724, 0], ["La", "1g", 0.5, 0, 0.5], ["In", "1h", 0.5, 0.5, 0.5], ["F", "2m", 0.0046, 0, 0.7367], ["F", "2n", 0.0265, 0.5, 0.2951], ["F", "4o", 0.4772, 0.2721, 0.7172]], "relaxed_in": "r²SCAN", "starting_structure": "a calculated one from the Alexandria database"}, "ground_state": {"method": "r²SCAN", "program": "our DFT code", "energy_above_hull_meV_per_atom": 71, "magnetic_order": "none"}, "run_times": {"this_property": ["Our DFT code, r²SCAN single point with Bader charges (12 atoms, 240 k-points): 24 s on 4 vCPUs (AMD EPYC)."]}}